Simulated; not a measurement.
{"material": "amorphous SiO₂/largely crystalline HfO₂ with an oxide layer of 75% Sr and 25% Ti", "family": "dipole layers between amorphous silica and largely crystalline hafnia", "design": {"dopant": "Ti", "codopant": "Sr", "share": 75}, "added_cations_1e14_per_cm2": {"Sr": 5.44, "Ti": 1.81}, "method": "Learned potentials made this structure. NEP89 quenched the two films, and PET-MAD relaxed them, and then, with every mass set to 25 u, melted the middle of the stack at 5000 K, held it at 3200 K for 4.5 ps, cooled it to 1400 K in 9 ps and then to 100 K, and relaxed it. r²SCAN in our DFT code at 500 eV (PAW, Γ point, dipole correction) then relaxed it for up to 12 steps, towards 0.12 eV/Å. Atoms tagged 0 stayed where the potentials put them, and those tagged 2 moved as one body. The undoped stacks' and crystalline oxides' values were calculated beforehand in our DFT code, with the same PAW files. A threshold shift is the vacuum step of a blank, which is the same stack with a layer of HfO₂, less this stack's.", "check_against_measurements": {"summary": "This method missed its check against measured shifts twice. At first, against the stack with no layer, only three of La, Al, Y, Mg and Sc had the right sign, where four were asked. The blank was brought in after that, and Ti, Ta, Sr and three lanthanides were tried, the last with Y standing in for them in the melt. Differences between layers were then 0.32 V off (root mean square), where 0.25 was allowed and predicting no change gives 0.44. Against the blank, ten of the 11 shifts were too negative, and two of the three measured as positive weren't reproduced. The most negative shift was about twice the largest reported for it, and for the four new elements with negative measured shifts, differences were no better than predicting none. So the check supports a large change's direction, and not its size. Most measured doses are unknown, and two values are inferred from abstracts. The other elements, and the gap, thickness and energy, are unchecked.", "properties": {"threshold shift": {"bar": "missed, with differences between layers 0.32 V off, where 0.25 was allowed and predicting no change gives 0.44, and two of three measured positive shifts not reproduced", "least_change_taken_as_resolved": "0.75 V"}}}, "limits": "There is no silicon channel, gate metal or fixed charge, and the layer was put at the interface by hand. The potentials have no explicit long-range electrostatics. PET-MAD's energies favour large dipoles more than r²SCAN's do, so it probably exaggerates differences between layers. The slab's free faces can set its gap. The melt's height is fixed by an assumed volume for each oxide, which the added thickness mostly repeats.", "zero_of_the_shifts": "The blank only adds HfO₂ to HfO₂, which should shift nothing, yet its vacuum step lies 0.26 ± 0.05 V from that of the stack with no layer, for an unknown cause. So the zero of these shifts is unsure by about that much, and those from the blank were mostly more negative than the measured ones.", "cells": 128, "threshold_shift_V": {"mean": -0.927, "standard_error": 0.08}, "added_thickness_angstrom": {"mean": 2.456, "standard_error": 0.024}, "slab_gap_r2SCAN_plus_HSE06_opening_eV": {"mean": 4.479, "standard_error": 0.116}, "energy_per_cation_from_crystalline_oxide_eV": {"mean": -0.981, "standard_error": 0.033}, "single_cells_shifts_V": [-1.92, -1.4, -2.05, -0.56, -1.08, -0.18, -1.2, -1.15, -0.32, -0.39, -1.19, 0.01, -0.94, -1.4, -2.03, -0.95, -1.38, -1.17, 0.8, 0.69, -1.28, -1.93, 0.28, 0.57, -1.98, -2.08, -2.18, -3.06, -1.03, -0.8, 0.2, -1.55, -1.74, -1.98, 0.97, -0.75, -0.95, 0.46, -2.26, -2.13, -0.57, -0.58, -2.02, -0.76, -1.36, -0.64, -0.77, 0.87, -1.84, 0.67, -0.63, -1.21, -1.05, -0.03, -1.68, -1.38, -1.35, -1.06, -1.75, -1.68, -0.48, 0.7, -0.84, -1.12, -1.5, -0.71, -0.51, -0.9, -1.15, -1.66, -1.04, -0.44, 0.85, -1.11, -1.42, -1.39, -0.06, -1.87, -1.52, -0.25, -0.18, 1.12, -2.69, -1.74, -0.7, -1.91, 1.2, -0.53, -1.8, -1.22, 0.25, 0.06, -0.74, -1.22, -0.18, -1.84, -2.18, 0.2, -1.05, -1.84, -1.19, -1.84, 0.36, -2.5, 0.17, -0.68, -0.01, -1.59, -0.73, -0.43, -0.35, -2.83, -0.11, -0.96, -0.21, -1.71, -2.26, -1.35, -1.34, -2.37, -0.93, 0.01, 0.48, -0.92, -0.07, -0.55, -1.02, -0.39], "report": "Means over 128 cells, each ± its standard error. Learned potentials melted, quenched and relaxed them, and r²SCAN relaxed their middles further.\nThreshold shift from the blank: −0.93 ± 0.08 V. Single cells scatter by 0.91 V, with quartiles of −1.61, −1.03 and −0.34 V.\nThat is a dipole of −0.34 ± 0.03 D for each added cation, counted positive where the hafnia's side is positive.\nFrom the stack with no layer, the shift would be −0.66 ± 0.08 V. The check against measurements didn't settle which zero is better.\nFormal ionic charges on the same atoms, with no electronic screening, would give −1.27 ± 0.31 V from the blank.\nIn 4 of the cells, HSE06 at fixed atoms moves the shift by −0.04 ± 0.02 V. That isn't included.\nMeasured with Sr alone, in other stacks: the most negative of five caps of unknown dose (Kirsch et al., Applied Physics Letters, 2008), whose shifts were 0.25 to 0.6 V in size (Sivasubramani et al., VLSI Symposium 2007).\nMeasured with Ti alone, in other stacks: about +0.25 V for 1 nm of its oxide (Maeng et al., Applied Physics Letters 96, 082905, 2010).\nSr: effective coordination number 5.2, with Sr–O bonds of 2.53 Å. Of its oxygens, 52% also bind Si and 51% Hf. Its depths have a standard deviation of 1.9 Å.\nTi: effective coordination number 4.2, with Ti–O bonds of 1.86 Å. Of its oxygens, 31% also bind Si and 55% Hf. Its depths have a standard deviation of 1.7 Å.\nAgainst the stack with no layer, Si–O–Si bridges change by −1.3 ± 0.2 a cell, and oxygens on just one Si by +2.9 ± 0.4. Against the blank, whose HfO₂ itself opens about two bridges, they change by +0.7 ± 0.2 and −1.2 ± 0.4.\nThickness added to the stack with no layer: +2.46 ± 0.02 Å. The melt was held 2.51 Å taller, by an assumed 34.6 Å³ for each added cation with its oxygen, so this thickness mostly repeats an input.\nGap of the whole slab: 4.48 ± 0.12 eV, against 5.09 in the blank. It is r²SCAN's mean of 3.36 eV, plus the 1.12 eV that HSE06 adds in 4 of the cells.\nIn r²SCAN the highest filled state lies 94% on O, with 27% in the two unmelted outer layers. In r²SCAN the lowest empty state lies 64% on Ti, 26% on O, 6% on Hf, with 9% in the two unmelted outer layers. A state's shares are as our DFT code divides it among the atoms, and another division would give other shares.\nEnergy to take in a cation from SrO (space group 225, relaxed in r²SCAN in VASP) and TiO₂ (space group 136, relaxed in r²SCAN in VASP): −0.98 ± 0.03 eV. It includes what the fast quench leaves in the glass.\nr²SCAN's root mean square force on the melted atoms was 0.24 eV/Å before it relaxed them. The largest force left in a cell has a median of 0.10 eV/Å, and is at most 2.01.", "run_times": ["melt and quench of 2 cells with the learned potential PET-MAD, 64 runs (162 atoms): 2,042 to 5,028 s each on 4 vCPUs (AMD EPYC, Intel Xeon).", "r²SCAN relaxation in our DFT code, 128 runs (162 atoms): 118 to 1,230 s each on 16 vCPUs (AMD EPYC, Intel Xeon).", "HSE06 single point in our DFT code, 4 runs (162 atoms): 370 to 527 s each on 16 vCPUs (AMD EPYC)."]}